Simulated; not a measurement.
{"material": "amorphous Ge₄₅Te₅₅", "family": "selector and phase-change alloys", "design": {"base": "Ge", "second": "Te", "second_percent": 55, "third": null, "third_percent": 0, "fourth": null, "fourth_percent": 0}, "nominal_atomic_percent": {"Ge": 45.0, "Te": 55.0}, "method": "One cell of this glass, which learned potentials quenched from the melt and DFT then relaxed. One cell's values scatter about the glass's. The melts were cooled under a load, which was chosen to bring six trial glasses near their measured densities. So fast a quench leaves more disorder than a real glass has, and the composition may really crystallise or unmix. VASP then calculated the cells in r²SCAN+rVV10 at one k-point, without spin. A cell counts as relaxed if no force is over 0.15 eV/Å. A learned potential proposes how the ions follow a strain or a field, and directions in which it slides are pinned. That can leave one cell's modulus a fifth too high. The moduli are Voigt's averages, an upper bound. Neighbours are counted within 0.4 Å of the sum of their covalent radii but not across four-membered rings, and their means are over the atoms. The mean bond length averages each kind of bond's median. The formation energy is from the elements' crystals and molecules, whose runs had their own cutoff and k-meshes, with no correction. The electrons' responses are plain r²SCAN's. The spectrum is of independent electrons on a finer mesh, with the empty bands raised by HSE06's shift. Tauc's line is fitted where α is 100,000 to 400,000 per cm. The index is at 1550 nm, from that spectrum alone. The index leaves out the defects' absorption, below the Tauc gap or under 0.25 eV in r²SCAN. A nearly gapless cell's index can be a fifth from the others'.", "check_against_measurements": {"summary": "Against measurements on chalcogenide films and glasses, this method's mean error, and its root-mean-square error in a change, were: density 3% low and 4% (32 cases, and 1 with no value); Young's modulus 14% low and 20% (32 cases); index 7% high and 11% (18 cases); dielectric constant κ 4% high and 24% (8 cases, and 2 with no value); Tauc gap 22% low and 29% (27 cases). Over amorphous materials of all sorts, they were 1% high and 2% for 50 bond lengths, and 1% high and 13% for 53 coordination numbers. Between like materials the Tauc gap did no better than predicting no change. There were too few cases to judge dielectric constant κ. No formation energy or thermal conductivity was compared.", "properties": {"density": {"bar": "met", "least_change_taken_as_resolved": "10%"}, "Young's modulus": {"bar": "missed, with an error in a change of 20%, against a bar of 13% and 44% for predicting no change", "least_change_taken_as_resolved": "22%"}, "refractive index": {"bar": "missed, with an error in a change of 11%, against a bar of 3.5% and 22% for predicting no change", "least_change_taken_as_resolved": "13%"}, "mean bond length": {"bar": "missed, with an error in a change of 2.7% among films, against a bar of 2% and 22% for predicting no change", "least_change_taken_as_resolved": "4%"}, "mean coordination number": {"bar": "missed, with an error in a change of 13% (15% among films), against a bar of 10% and 69% for predicting no change", "least_change_taken_as_resolved": "17%"}}, "failed": {"Tauc gap, between like materials": "an error in a change of 29%, against a bar of 9% and 24% for predicting no change"}}, "atoms_in_the_cell": {"Ge": 45, "Te": 55}, "density_g_per_cm3": 5.537, "youngs_modulus_gpa": 29.341, "mean_coordination": 2.96, "mean_bond_length_angstrom": 2.719, "formation_energy_ev_per_atom": 0.055, "refractive_index": 4.976, "bulk_modulus_gpa": 22.765, "shear_modulus_gpa": 11.415, "hse06_gap_between_levels_at_gamma_ev": 0.312, "failures": ["It gave no response to a field. Its gap in r²SCAN is under 0.25 eV, which is too narrow for a finite field."], "structure_from_the_learned_potential": {"cubic_cell_side_angstrom": 14.453, "positions_angstrom": {"Ge": [[11.872, 4.637, 0.871], [5.116, 2.238, 12.715], [1.23, 9.274, 11.909], [13.679, 1.489, 2.23], [8.083, 3.513, 2.594], [6.982, 11.791, 6.501], [2.371, 11.026, 3.577], [8.58, 8.131, 5.827], [1.72, 4.803, 2.351], [3.689, 13.345, 12.122], [5.193, 13.378, 4.401], [14.295, 4.946, 7.575], [4.278, 3.208, 5.148], [4.561, 7.993, 11.636], [12.337, 0.502, 6.694], [11.933, 13.372, 12.019], [5.835, 4.594, 1.924], [6.382, 1.047, 7.118], [8.044, 4.413, 13.331], [7.867, 5.891, 9.738], [6.458, 8.204, 13.46], [2.077, 1.92, 5.713], [8.25, 8.073, 8.304], [14.3, 7.117, 4.435], [8.696, 0.823, 8.062], [5.3, 5.651, 5.546], [12.589, 5.757, 3.19], [5.817, 10.614, 2.017], [10.926, 7.455, 5.516], [8.662, 11.925, 14.226], [13.377, 2.088, 12.403], [11.996, 12.139, 1.349], [3.449, 1.398, 9.289], [13.263, 11.092, 5.226], [1.315, 14.028, 5.149], [1.387, 1.349, 12.191], [4.963, 11.655, 13.422], [8.038, 7.227, 3.408], [9.627, 2.278, 10.192], [0.074, 5.647, 13.152], [11.361, 5.728, 11.431], [12.79, 10.998, 12.116], [10.203, 0.937, 0.33], [10.229, 11.365, 7.783], [4.922, 7.556, 7.325]], "Te": [[9.729, 13.284, 2.097], [3.033, 0.519, 14.086], [8.301, 12.77, 8.879], [13.215, 8.507, 6.467], [13.553, 8.983, 10.446], [7.853, 5.143, 5.684], [7.574, 1.903, 0.41], [12.721, 0.636, 10.215], [5.366, 5.137, 13.868], [11.249, 8.062, 2.994], [9.14, 5.633, 1.224], [2.991, 3.266, 11.234], [13.849, 4.476, 10.892], [1.472, 8.357, 2.872], [9.842, 0.607, 5.751], [2.841, 13.816, 3.054], [8.067, 9.473, 1.644], [3.748, 3.027, 2.353], [9.409, 13.868, 12.314], [13.161, 14.202, 14.272], [6.956, 10.614, 12.115], [14.049, 10.53, 2.509], [6.025, 13.059, 1.032], [11.248, 2.421, 2.572], [5.217, 6.89, 3.129], [7.171, 3.339, 10.899], [10.345, 4.607, 8.987], [11.453, 4.903, 5.399], [1.025, 2.445, 8.028], [12.552, 12.437, 7.903], [3.847, 9.773, 0.464], [5.181, 3.156, 7.997], [1.114, 6.545, 9.409], [0.541, 11.147, 13.546], [11.029, 10.333, 13.979], [3.3, 10.036, 10.501], [10.21, 9.383, 9.466], [2.346, 8.253, 7.356], [4.52, 13.575, 7.09], [8.598, 7.038, 12.068], [10.777, 3.461, 12.906], [6.305, 1.589, 4.534], [12.681, 7.158, 14.01], [4.957, 6.251, 9.672], [1.424, 11.525, 6.157], [0.315, 3.287, 4.186], [0.363, 3.572, 0.314], [2.291, 7.124, 13.112], [9.503, 10.785, 5.361], [5.676, 0.058, 10.929], [6.195, 9.817, 8.292], [1.552, 13.637, 10.607], [1.729, 5.786, 5.759], [5.039, 10.363, 4.48], [13.267, 13.999, 4.226]]}}, "structure_relaxed_by_dft": {"cubic_cell_side_angstrom": 14.558, "positions_angstrom": {"Ge": [[11.67, 4.74, 0.845], [5.289, 2.097, 12.79], [1.246, 9.332, 12.024], [13.787, 1.611, 2.361], [8.13, 3.613, 2.569], [6.848, 11.912, 6.492], [2.174, 11.191, 3.357], [8.772, 8.485, 5.759], [1.704, 4.812, 2.466], [3.744, 13.376, 12.21], [5.068, 13.622, 4.273], [14.391, 4.91, 7.672], [4.249, 3.299, 5.26], [4.626, 7.987, 11.78], [12.398, 0.499, 6.704], [12.042, 13.469, 12.12], [5.862, 4.691, 1.917], [6.418, 1.084, 7.145], [8.042, 4.625, 13.253], [7.906, 5.849, 9.481], [6.631, 8.328, 13.573], [2.086, 1.845, 5.867], [8.291, 8.188, 8.182], [14.451, 7.257, 4.531], [8.709, 0.855, 8.156], [5.474, 5.668, 5.637], [12.937, 5.795, 3.116], [5.884, 10.71, 2.119], [11.042, 7.532, 5.476], [8.733, 12.015, 14.369], [13.495, 1.987, 12.56], [12.059, 12.143, 1.311], [3.495, 1.368, 9.37], [13.186, 11.157, 5.234], [1.196, 14.076, 5.232], [1.43, 1.311, 12.26], [5.046, 11.695, 13.559], [8.199, 7.261, 3.544], [9.634, 2.23, 10.297], [0.016, 5.685, 13.4], [11.394, 5.666, 11.451], [12.891, 11.074, 12.266], [10.287, 0.864, 0.453], [10.276, 11.517, 7.721], [4.925, 7.602, 7.449]], "Te": [[9.828, 13.313, 2.174], [3.046, 0.424, 14.17], [8.339, 12.842, 8.912], [13.252, 8.638, 6.555], [13.631, 9.088, 10.592], [8.053, 5.233, 5.694], [7.756, 1.943, 0.492], [12.91, 0.606, 10.316], [5.372, 5.119, 13.933], [11.436, 8.075, 2.932], [9.065, 5.761, 1.056], [3.116, 3.192, 11.356], [13.953, 4.474, 11.135], [1.613, 8.454, 2.988], [9.868, 0.54, 5.836], [2.647, 14.122, 3.076], [8.152, 9.574, 1.735], [3.812, 3.082, 2.443], [9.508, 13.947, 12.485], [13.255, 14.261, 14.409], [7.103, 10.68, 12.254], [14.007, 10.535, 2.449], [6.023, 13.15, 1.091], [11.286, 2.448, 2.573], [5.394, 6.996, 3.221], [7.187, 3.343, 10.959], [10.532, 4.452, 9.034], [11.579, 4.982, 5.305], [1.027, 2.444, 8.224], [12.649, 12.525, 7.92], [4.035, 9.737, 0.467], [5.229, 3.17, 8.102], [1.033, 6.466, 9.584], [0.6, 11.29, 13.602], [11.028, 10.373, 14.049], [3.336, 10.03, 10.591], [10.319, 9.441, 9.284], [2.317, 8.245, 7.555], [4.59, 13.658, 7.055], [8.611, 7.077, 11.902], [10.821, 3.473, 13.042], [6.316, 1.702, 4.575], [12.707, 7.242, 14.093], [5.021, 6.289, 9.779], [1.338, 11.478, 5.965], [0.329, 3.308, 4.364], [0.527, 3.576, 0.332], [2.235, 7.169, 13.248], [9.68, 10.989, 5.224], [5.728, 14.534, 10.979], [6.187, 9.906, 8.318], [1.613, 13.695, 10.678], [1.762, 5.889, 5.967], [4.88, 10.586, 4.522], [13.273, 14.099, 4.241]]}}, "run_times": ["melt and quench on a learned NEP in LAMMPS, and an anneal on PET-MAD-S 1.6, 6 runs (100 atoms): 1,172 to 1,862 s each on 4 vCPUs (AMD EPYC).", "r²SCAN+rVV10 relaxation in VASP, 6 runs (100 atoms): 394 to 1,189 s each on 16 vCPUs (AMD EPYC, Intel Xeon).", "a step, with no result, 4 runs: 51 to 94 s each on 16 vCPUs (AMD EPYC, Intel Xeon).", "r²SCAN+rVV10 elastic constants in VASP, 6 runs (100 atoms): 526 to 1,320 s each on 16 vCPUs (AMD EPYC, Intel Xeon).", "HSE06 levels in VASP, 4 runs (100 atoms): 149 to 230 s each on 16 vCPUs (AMD EPYC, Intel Xeon).", "r²SCAN optical spectrum in VASP, 4 runs (100 atoms): 399 to 765 s each on 16 vCPUs (AMD EPYC, Intel Xeon)."]}